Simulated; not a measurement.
{"formula": "La2NiCu3Ga4", "space_group": "P-4m2", "property": "plasma frequency and Fermi velocity", "method": {"name": "r²SCAN", "program": "The DFT code and BoltzTraP2 26.3.1", "known_error": "In our tests on 28 metals, its plasma frequencies missed the measured ones by 13% in the median and were mostly too high, most of all in the magnets Fe and FeSn, at 1.7 and 2.6 times the measured."}, "notes": ["BoltzTraP2 interpolated the bands from 720 irreducible k-points. The sums over the Fermi surface are at 300 K, without spin–orbit coupling. The plasma frequency is Drude's, unscreened. All electrons are taken to have one mean free path λ, which isn't calculated. Correlations that make electrons heavier are left out."], "structure": {"cell": {"a": 4.268, "c": 9.937}, "sites": [["La", "2g", 0, 0.5, 0.2449], ["Ni", "1a", 0, 0, 0], ["Cu", "1b", 0.5, 0.5, 0], ["Cu", "2g", 0, 0.5, 0.6314], ["Ga", "1c", 0.5, 0.5, 0.5], ["Ga", "1d", 0, 0, 0.5], ["Ga", "2g", 0, 0.5, 0.8818]], "relaxed_in": "r²SCAN", "starting_structure": "a calculated one from the Alexandria database"}, "values": {"plasma_frequency_eV": 4.34, "rms_fermi_velocity_1e5_m_per_s": 4.19, "resistivity_times_mean_free_path_1e-16_ohm_m2": 11.9, "lowest_plasma_frequency_eV": 3.45, "highest_plasma_frequency_eV": 4.72, "resistivity_times_mean_free_path_along_best_axis_1e-16_ohm_m2": 9.83, "resistivity_times_mean_free_path_along_worst_axis_1e-16_ohm_m2": 20.4}, "ground_state": {"method": "r²SCAN", "program": "dft", "energy_above_hull_meV_per_atom": 28, "magnetic_order": "none"}, "notes_on_the_results": {"notes": ["The plasma frequency is 4.72 eV in the ab plane and 3.45 along c, with a root mean square of 4.34. On their own k-mesh, these sums have 0.74 states per eV and atom at the Fermi level.", "The resistivity times λ is 9.83 × 10⁻¹⁶ Ω m² in the ab plane and 20.4 along c, with a harmonic mean of 11.9."]}, "run_times": {"this_property": ["r²SCAN single point with band energies (10 atoms, 256 k-points, bands at 50 k-points): 28 s on 4 vCPUs (AMD EPYC).", "r²SCAN single point with band energies, 6 runs (10 atoms, 256 k-points): from 15 s (bands at 126 k-points) to 36 s (bands at 320 k-points) on 16 vCPUs (AMD EPYC), summing to 2.7 min.", "BoltzTraP2, band interpolation and Boltzmann transport, 4 runs (10 atoms, 8 bands): from 4 s (50 irreducible k-points) to 9 s (720 irreducible k-points) on 4 vCPUs (AMD EPYC), summing to 24 s.", "Together these used 47 vCPU-minutes."]}}